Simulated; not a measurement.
{"material": "amorphous Y₀.₉Ta₀.₁O₁.₆ on monolayer MoSe₂", "family": "amorphous insulators on monolayer channels", "design": {"channel": "MoSe2", "host": "Y", "guest": "Ta", "share": 0.1, "nitrogen": 0}, "what": "one periodic stack of amorphous Y₀.₉Ta₀.₁O₁.₆ and monolayer MoSe₂, with two interfaces", "formula": "Mo12Ta4Y40H8O74Se24", "method": "A stack is periodic, with one perfect trigonal prismatic sheet of 12 formula units between the two faces of a film of the insulator. The film was melted and quenched alone by the learned potential PET-MAD, with every mass set to 25 u, and four hydrogens on each face, which extra anions balance (two H₂O in an oxide). Restraints kept it within 21 Å, the anions apart, and each hydrogen on an anion near its face. That potential, with D3's dispersion, laid the sheet on the film and set the stack's height. Then r²SCAN+rVV10 relaxed its atoms for up to about eight steps at Γ, and r²SCAN at one other k-point lined up the sheet and the film's middle by the potentials at their atoms. The insulator's edges are medians over 6 cells of the glass alone, which PET-MAD quenched and r²SCAN relaxed. They are from PBE0 with 1/ε∞ of exact exchange, in one snapshot of PET-MAD's zero-point and 300 K vibrations. The sheet is cut from the 2H crystal, as r²SCAN+rVV10 relaxes that. Its edges are the free sheet's in HSE06, each moved as spin–orbit coupling moves r²SCAN's. The code is our DFT code, but for the crystal, the spin–orbit shifts and the glass's ε∞, which are VASP's.", "check_against_measurements": {"summary": "This method failed its check, against 20 barriers for holes by photoemission on MoS₂ and WS₂ of one or more layers. A change of insulator was 1.31 eV off (root mean square), where 0.5 was allowed and predicting no change gives 1.28. The values were 1.0 eV off, and the worst, one each of TiO₂ and ZnO, 2.5 eV. Three changes of channel on silica were 0.95 eV off, against 0.57. Six conduction edges by internal photoemission were from 0.4 eV too low to 1.4 eV too high. These figures are from before hydrogen was tethered to the anions in the melt. The channel's gap, which the barrier for electrons subtracts, is unchecked, as are the density, the permittivity and the bonds.", "properties": {}}, "caveats": ["The barriers rest on the dipoles of the film's faces, which the potential and the assumed amount of hydrogen set, and the standard errors leave that out. The potential feels no long-range field, and nothing keeps a film unpolarised. So a stack's barriers are for the film's middle, between faces whose own can differ by 2 eV. An insulator that is grown on a sheet may meet it quite differently, and its screening of the sheet's gap isn't included.", "A stack has a gap if r²SCAN gives it over 0.3 eV at its one k-point. The others are averaged in, and the mean is unsound if they are the majority.", "By our own rule, a cell is partly crystallised if its cations' strongest Bragg peak is over half a perfect crystal's. Glassy ones have 0.15 to 0.4 of it, and some lie between.", "The hybrid's gaps of these glasses can miss those of real films by about 2 eV either way. Silica's is 9.9 eV against a measured 8.9 (Afanas'ev and Stesmans, 2000).", "The quick quench leaves defects in some films, such as molecules of water, or silicon with under four anions."], "this_stack": {"electron_barrier_ev": 3.347, "hole_barrier_ev": 0.586, "r2scan_gap_at_one_k_point_ev": 1.317}, "mean_of_all_stacks": {"electron_barrier_ev": 2.909, "hole_barrier_ev": 1.024, "percent_with_a_gap": 100.0}, "partly_crystallised": false, "strongest_bragg_peak_of_the_cations": 0.339, "closest_pair_across_without_hydrogen": {"atoms": "Se–O", "angstrom": 2.93}, "hydrogens_on_no_anion": 0, "oxygens_with_two_or_more_hydrogens": 0, "quench_ps": 13.8, "structure_from_learned_potential": {"lattice_angstrom": [[11.46, 0.0, 0.0], [-5.73, 9.924, 0.0], [0.0, 0.0, 25.223]], "sites_fractional": [["Mo", 0.1613, 0.6719, 0.0655], ["Se", 0.8298, 0.3404, 0.9991], ["Se", 0.83, 0.3414, 0.1305], ["Mo", 0.3291, 0.007, 0.0654], ["Se", 0.9974, 0.6747, 0.9992], ["Se", 0.9952, 0.6726, 0.1308], ["Mo", 0.1624, 0.1718, 0.0644], ["Se", 0.8309, 0.8412, 0.9993], ["Se", 0.8286, 0.839, 0.1307], ["Mo", 0.3283, 0.5069, 0.0638], ["Se", 0.9974, 0.1733, 0.9996], ["Se", 0.9975, 0.1745, 0.1307], ["Mo", 0.4956, 0.8386, 0.0659], ["Se", 0.1611, 0.5066, 0.9987], ["Se", 0.1628, 0.506, 0.1305], ["Mo", 0.4968, 0.3422, 0.0635], ["Se", 0.1633, 0.0052, 0.9992], ["Se", 0.1623, 0.0072, 0.1308], ["Mo", 0.6627, 0.6741, 0.0642], ["Se", 0.3288, 0.3395, 0.9982], ["Se", 0.3266, 0.3397, 0.1278], ["Mo", 0.8313, 0.0071, 0.0655], ["Se", 0.4955, 0.6748, 0.9987], ["Se", 0.495, 0.6705, 0.1305], ["Mo", 0.6644, 0.1751, 0.0649], ["Se", 0.3286, 0.8388, 0.0007], ["Se", 0.3286, 0.8394, 0.1313], ["Mo", 0.8308, 0.5077, 0.0642], ["Se", 0.4963, 0.1727, 0.9991], ["Se", 0.4981, 0.1773, 0.1292], ["Mo", 0.9967, 0.8399, 0.0653], ["Se", 0.664, 0.5085, 0.9981], ["Se", 0.6655, 0.5094, 0.1285], ["Mo", 0.9963, 0.3404, 0.0649], ["Se", 0.663, 0.0057, 0.0008], ["Se", 0.664, 0.0077, 0.1303], ["Ta", 0.0932, 0.0982, 0.7698], ["Y", 0.9976, 0.5714, 0.3247], ["Y", 0.2953, 0.0135, 0.4034], ["O", 0.1921, 0.5963, 0.5668], ["O", 0.8263, 0.397, 0.725], ["O", 0.8175, 0.5463, 0.2757], ["O", 0.9898, 0.0363, 0.2541], ["O", 0.7404, 0.5531, 0.8034], ["O", 0.6571, 0.267, 0.8223], ["Y", 0.299, 0.333, 0.3795], ["O", 0.2552, 0.2448, 0.7438], ["O", 0.9658, 0.4954, 0.8271], ["O", 0.5796, 0.8477, 0.6395], ["O", 0.4375, 0.4126, 0.5435], ["O", 0.7691, 0.6879, 0.514], ["Y", 0.076, 0.9341, 0.3062], ["Y", 0.353, 0.6956, 0.3873], ["O", 0.4606, 0.5442, 0.6352], ["O", 0.049, 0.3347, 0.4872], ["O", 0.0432, 0.7311, 0.5065], ["O", 0.9558, 0.3635, 0.3184], ["O", 0.5193, 0.3308, 0.6861], ["O", 0.5964, 0.8846, 0.7999], ["O", 0.4591, 0.0835, 0.464], ["O", 0.3165, 0.7497, 0.7841], ["Y", 0.1867, 0.8785, 0.5682], ["Y", 0.5678, 0.0279, 0.6155], ["Y", 0.8767, 0.2646, 0.5447], ["O", 0.1212, 0.7732, 0.2843], ["O", 0.7602, 0.1933, 0.4182], ["O", 0.0834, 0.8797, 0.3916], ["O", 0.9105, 0.9369, 0.8082], ["O", 0.5792, 0.8866, 0.4073], ["Y", 0.5083, 0.9274, 0.4861], ["Y", 0.0277, 0.8061, 0.6959], ["O", 0.7589, 0.1857, 0.6471], ["O", 0.3877, 0.8894, 0.5684], ["O", 0.1831, 0.0665, 0.5423], ["Y", 0.0746, 0.0909, 0.6177], ["Y", 0.7117, 0.7371, 0.789], ["Y", 0.081, 0.1474, 0.4815], ["Y", 0.6808, 0.0879, 0.8329], ["O", 0.8739, 0.8777, 0.6139], ["Y", 0.4118, 0.5295, 0.2677], ["Y", 0.7828, 0.9009, 0.5418], ["O", 0.3391, 0.6669, 0.2977], ["Y", 0.0285, 0.3197, 0.8474], ["O", 0.0711, 0.6513, 0.7308], ["O", 0.5007, 0.9502, 0.8879], ["Y", 0.8617, 0.5881, 0.5572], ["O", 0.0605, 0.2066, 0.3866], ["O", 0.9024, 0.9497, 0.4651], ["Y", 0.9136, 0.2395, 0.7061], ["Y", 0.4559, 0.2448, 0.2913], ["O", 0.1026, 0.187, 0.8345], ["O", 0.5615, 0.3925, 0.4579], ["O", 0.1813, 0.9804, 0.6467], ["O", 0.7961, 0.0459, 0.325], ["O", 0.2307, 0.3581, 0.2986], ["Y", 0.4717, 0.8174, 0.7194], ["Y", 0.4024, 0.6907, 0.5896], ["Y", 0.6203, 0.0652, 0.3523], ["O", 0.1584, 0.9795, 0.7557], ["O", 0.8279, 0.7471, 0.7183], ["Ta", 0.478, 0.3903, 0.6144], ["O", 0.4894, 0.4397, 0.3301], ["Y", 0.7071, 0.349, 0.6525], ["O", 0.7013, 0.7004, 0.4098], ["Y", 0.6849, 0.7142, 0.6572], ["O", 0.2724, 0.1265, 0.336], ["Y", 0.9733, 0.3306, 0.4065], ["O", 0.3008, 0.6403, 0.6745], ["O", 0.621, 0.6949, 0.271], ["Y", 0.7823, 0.9173, 0.3939], ["O", 0.3791, 0.5326, 0.4201], ["Y", 0.4278, 0.7453, 0.8547], ["O", 0.2724, 0.188, 0.4441], ["O", 0.5912, 0.2387, 0.3478], ["Y", 0.7036, 0.611, 0.3304], ["O", 0.6841, 0.5237, 0.6174], ["O", 0.3085, 0.769, 0.4601], ["O", 0.1319, 0.4358, 0.7601], ["Y", 0.5561, 0.5815, 0.4751], ["O", 0.8697, 0.4396, 0.4908], ["Y", 0.3361, 0.846, 0.272], ["O", 0.8434, 0.1749, 0.8935], ["Y", 0.0897, 0.5562, 0.6421], ["O", 0.2105, 0.5629, 0.8553], ["O", 0.9609, 0.1229, 0.5566], ["O", 0.992, 0.0936, 0.7091], ["O", 0.088, 0.3585, 0.6559], ["Ta", 0.144, 0.5926, 0.7864], ["Y", 0.4166, 0.222, 0.5078], ["Y", 0.3477, 0.1233, 0.6987], ["O", 0.5617, 0.6584, 0.8605], ["O", 0.3616, 0.0496, 0.2415], ["Y", 0.7057, 0.3569, 0.4221], ["O", 0.4788, 0.3899, 0.2275], ["O", 0.5536, 0.7547, 0.5242], ["O", 0.115, 0.5584, 0.3969], ["O", 0.2927, 0.2709, 0.6374], ["Y", 0.2833, 0.4317, 0.6939], ["O", 0.5596, 0.6831, 0.7298], ["O", 0.8451, 0.5612, 0.384], ["O", 0.4631, 0.0114, 0.6931], ["Y", 0.0207, 0.2188, 0.2985], ["Y", 0.9124, 0.7461, 0.4418], ["Ta", 0.7911, 0.4272, 0.7949], ["O", 0.8871, 0.4297, 0.6004], ["O", 0.8694, 0.2131, 0.7904], ["O", 0.3892, 0.925, 0.3501], ["Y", 0.1189, 0.5884, 0.4856], ["O", 0.857, 0.8373, 0.3265], ["O", 0.0306, 0.7104, 0.6192], ["O", 0.5772, 0.9654, 0.2605], ["Y", 0.7682, 0.9059, 0.262], ["O", 0.5261, 0.2438, 0.5896], ["O", 0.691, 0.0551, 0.5392], ["H", 0.8135, 0.5487, 0.2378], ["H", 0.5962, 0.0333, 0.2341], ["H", 0.5025, 0.3855, 0.1915], ["H", 0.333, 0.0556, 0.2063], ["H", 0.83, 0.1534, 0.9305], ["H", 0.4623, 0.9792, 0.9151], ["H", 0.9176, 0.9764, 0.8426], ["H", 0.545, 0.5755, 0.8766]]}, "structure_after_r2scan": {"lattice_angstrom": [[11.46, 0.0, 0.0], [-5.73, 9.924, 0.0], [0.0, 0.0, 25.223]], "sites_fractional": [["Mo", 0.1586, 0.7252, 0.0666], ["Se", 0.8285, 0.394, 0.0003], ["Se", 0.8267, 0.3944, 0.1327], ["Mo", 0.3274, 0.0604, 0.0672], ["Se", 0.9939, 0.7286, 0.0007], ["Se", 0.9931, 0.7257, 0.1331], ["Mo", 0.1618, 0.2269, 0.0683], ["Se", 0.8289, 0.8952, 0.0012], ["Se", 0.825, 0.8921, 0.133], ["Mo", 0.326, 0.5603, 0.066], ["Se", 0.9979, 0.2287, 0.0029], ["Se", 0.9944, 0.2278, 0.134], ["Mo", 0.494, 0.8928, 0.0665], ["Se", 0.1587, 0.5596, 0.0004], ["Se", 0.1607, 0.5605, 0.1331], ["Mo", 0.4941, 0.3946, 0.0659], ["Se", 0.1606, 0.0605, 0.0018], ["Se", 0.1614, 0.0599, 0.1344], ["Mo", 0.66, 0.727, 0.0659], ["Se", 0.3255, 0.3925, 0.0006], ["Se", 0.3288, 0.3962, 0.1325], ["Mo", 0.8279, 0.061, 0.0676], ["Se", 0.4929, 0.7268, 0.9999], ["Se", 0.4934, 0.7259, 0.1324], ["Mo", 0.6612, 0.2281, 0.0661], ["Se", 0.3261, 0.8933, 0.0014], ["Se", 0.3261, 0.8897, 0.132], ["Mo", 0.8276, 0.5608, 0.066], ["Se", 0.4931, 0.2264, 0.0003], ["Se", 0.4959, 0.2298, 0.1314], ["Mo", 0.9944, 0.894, 0.0678], ["Se", 0.661, 0.5608, 0.9998], ["Se", 0.6613, 0.5615, 0.1313], ["Mo", 0.9942, 0.3944, 0.0673], ["Se", 0.6609, 0.0604, 0.0016], ["Se", 0.6599, 0.0616, 0.1324], ["Ta", 0.0928, 0.0826, 0.7686], ["Y", 0.0016, 0.5605, 0.325], ["Y", 0.2903, 0.9871, 0.4036], ["O", 0.1916, 0.5852, 0.5656], ["O", 0.8222, 0.3759, 0.7244], ["O", 0.8287, 0.5465, 0.2724], ["O", 0.9851, 0.0196, 0.2531], ["O", 0.7383, 0.5329, 0.8028], ["O", 0.6622, 0.2491, 0.8245], ["Y", 0.3034, 0.3192, 0.3822], ["O", 0.2544, 0.2296, 0.7423], ["O", 0.9668, 0.4793, 0.8258], ["O", 0.5794, 0.8299, 0.6387], ["O", 0.439, 0.3971, 0.542], ["O", 0.7634, 0.6692, 0.5135], ["Y", 0.0702, 0.9135, 0.3067], ["Y", 0.3512, 0.6844, 0.3876], ["O", 0.4593, 0.5274, 0.6336], ["O", 0.0447, 0.3178, 0.4878], ["O", 0.0412, 0.7205, 0.5072], ["O", 0.9631, 0.3532, 0.3185], ["O", 0.5181, 0.3129, 0.6848], ["O", 0.5966, 0.8656, 0.7984], ["O", 0.4627, 0.0724, 0.4613], ["O", 0.3156, 0.7322, 0.7833], ["Y", 0.1879, 0.8645, 0.5683], ["Y", 0.5687, 0.0106, 0.6151], ["Y", 0.8765, 0.2468, 0.5468], ["O", 0.1244, 0.7618, 0.2806], ["O", 0.7589, 0.1814, 0.4169], ["O", 0.0779, 0.8503, 0.3894], ["O", 0.9083, 0.9216, 0.8062], ["O", 0.5764, 0.8714, 0.4071], ["Y", 0.5081, 0.9148, 0.4862], ["Y", 0.0253, 0.7907, 0.6948], ["O", 0.7628, 0.1716, 0.644], ["O", 0.3894, 0.8744, 0.5677], ["O", 0.1842, 0.0523, 0.5417], ["Y", 0.0748, 0.0753, 0.6166], ["Y", 0.71, 0.7183, 0.7881], ["Y", 0.0775, 0.1309, 0.4806], ["Y", 0.6854, 0.0692, 0.832], ["O", 0.8729, 0.8577, 0.613], ["Y", 0.4104, 0.5134, 0.2709], ["Y", 0.7809, 0.8831, 0.5416], ["O", 0.3379, 0.6519, 0.2984], ["Y", 0.0333, 0.3052, 0.8455], ["O", 0.0683, 0.6342, 0.7301], ["O", 0.5059, 0.9273, 0.8886], ["Y", 0.8613, 0.576, 0.5579], ["O", 0.0624, 0.1956, 0.3882], ["O", 0.9011, 0.9309, 0.4644], ["Y", 0.9152, 0.225, 0.7042], ["Y", 0.45, 0.2293, 0.2919], ["O", 0.1049, 0.1707, 0.8337], ["O", 0.5469, 0.3737, 0.4518], ["O", 0.1808, 0.9644, 0.6458], ["O", 0.7965, 0.0321, 0.326], ["O", 0.235, 0.3325, 0.2988], ["Y", 0.4705, 0.7995, 0.7184], ["Y", 0.4016, 0.6744, 0.5885], ["Y", 0.6212, 0.0527, 0.3528], ["O", 0.1573, 0.9636, 0.755], ["O", 0.8253, 0.7293, 0.7178], ["Ta", 0.4773, 0.3726, 0.613], ["O", 0.4918, 0.4273, 0.3311], ["Y", 0.7054, 0.3319, 0.6515], ["O", 0.6993, 0.6831, 0.409], ["Y", 0.6823, 0.6953, 0.6566], ["O", 0.2662, 0.0979, 0.3342], ["Y", 0.9733, 0.32, 0.4076], ["O", 0.3, 0.6242, 0.6735], ["O", 0.6231, 0.6728, 0.2665], ["Y", 0.778, 0.8994, 0.3945], ["O", 0.3747, 0.5187, 0.4197], ["Y", 0.428, 0.7247, 0.8525], ["O", 0.2653, 0.1623, 0.4422], ["O", 0.591, 0.2257, 0.3451], ["Y", 0.7059, 0.5956, 0.3303], ["O", 0.6827, 0.5073, 0.6173], ["O", 0.3032, 0.7651, 0.458], ["O", 0.1287, 0.4178, 0.7572], ["Y", 0.5533, 0.5657, 0.4746], ["O", 0.8688, 0.4323, 0.4889], ["Y", 0.3396, 0.8327, 0.2713], ["O", 0.8488, 0.1588, 0.8929], ["Y", 0.0889, 0.5411, 0.6409], ["O", 0.211, 0.5413, 0.8533], ["O", 0.9577, 0.103, 0.5558], ["O", 0.9935, 0.0789, 0.7073], ["O", 0.0874, 0.3421, 0.6531], ["Ta", 0.1427, 0.575, 0.7845], ["Y", 0.4125, 0.2049, 0.5059], ["Y", 0.3463, 0.1069, 0.6979], ["O", 0.5616, 0.6392, 0.861], ["O", 0.3993, 0.0482, 0.2382], ["Y", 0.7002, 0.3411, 0.4217], ["O", 0.4734, 0.3735, 0.2243], ["O", 0.5508, 0.7398, 0.5226], ["O", 0.1144, 0.5473, 0.3973], ["O", 0.2925, 0.2539, 0.6363], ["Y", 0.2828, 0.4148, 0.6922], ["O", 0.5554, 0.6628, 0.7294], ["O", 0.8414, 0.5415, 0.3823], ["O", 0.464, 0.996, 0.6921], ["Y", 0.0213, 0.202, 0.3008], ["Y", 0.9077, 0.7256, 0.4417], ["Ta", 0.7908, 0.4086, 0.7945], ["O", 0.887, 0.4164, 0.5999], ["O", 0.8717, 0.196, 0.7891], ["O", 0.39, 0.9083, 0.3491], ["Y", 0.1156, 0.579, 0.4854], ["O", 0.852, 0.8213, 0.3267], ["O", 0.031, 0.6958, 0.6191], ["O", 0.5786, 0.9382, 0.2579], ["Y", 0.7643, 0.8886, 0.2629], ["O", 0.526, 0.2288, 0.5874], ["O", 0.691, 0.0388, 0.539], ["H", 0.858, 0.5901, 0.2385], ["H", 0.5956, 0.0125, 0.2349], ["H", 0.568, 0.4334, 0.2173], ["H", 0.3531, 0.0558, 0.2077], ["H", 0.8386, 0.1267, 0.9286], ["H", 0.464, 0.9588, 0.9133], ["H", 0.9175, 0.9604, 0.841], ["H", 0.5436, 0.5527, 0.8737]]}, "definitions": "The barrier for holes is the channel's valence edge less the insulator's, and that for electrons is the insulator's conduction edge less the channel's. By our own rule, the glass's valence edge passes over one filled level for every 20 anions, which in oxides usually puts it 0.2 to 0.7 eV under the highest, and with nitrogen can put it further. Its conduction edge passes over up to as many empty levels that are spread over fewer than ten atoms.", "run_times": ["r²SCAN and HSE06 on the channel in our DFT code, 2 runs (3 to 12 atoms): 10 to 58 s each on 16 vCPUs (AMD EPYC).", "melt, quench and vibrations of the glass with PET-MAD, 6 runs (99 atoms): 1,136 to 1,350 s each on 4 vCPUs (AMD EPYC, Intel Xeon).", "r²SCAN relaxation of the glass in our DFT code, 6 runs (99 atoms): 85 to 481 s each on 16 vCPUs (AMD EPYC, Intel Xeon).", "levels of the glass in our DFT code, once with HSE06 and twice with dielectric-dependent PBE0, 6 runs (99 atoms): 173 to 335 s each on 16 vCPUs (AMD EPYC).", "melt and quench of the film with PET-MAD, 16 runs (126 atoms): 772 to 1,404 s each on 4 vCPUs (AMD EPYC, Intel Xeon).", "relaxation of the sheet on the film with PET-MAD and D3, 16 runs (162 atoms): 324 to 1,175 s each on 4 vCPUs (AMD EPYC, Intel Xeon).", "r²SCAN+rVV10 relaxation of the stack in our DFT code, 16 runs (162 atoms): 83 to 150 s each on 16 vCPUs (AMD EPYC)."]}